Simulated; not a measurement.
{"formula": "WSe2", "space_group": "P6_3/mmc", "property": "a dopant's or impurity's charge states, levels and formation energy", "of": {"defect": "La on W's site"}, "series": ["Guests on W's site in WSe2 (P6_3/mmc)", "La on W's site in different crystals"], "results": {"r²SCAN+rVV10": {"method": {"name": "r²SCAN+rVV10 supercell at one k-point, searched from several starting structures in PBEsol, corrected for its size, and set against HSE06's band edges, with the energies of the states that are stable or nearly so from a larger supercell of 114 atoms at four k-points", "program": "VASP 6.6.1 for the supercells and the alignment of the band edges, and our DFT code for the host's permittivities, gap in HSE06 and competing phases, with our own scripts for the search, the relaxations and the size correction", "known_error": "As it's run here, 23 levels of single acceptors were 0.20 eV from measured ones on average, or 48% of their mean depth, and mostly too deep. It gave no value for 1 more, which may be the harder ones. The tests of the method as it's run here weren't blind: the calculation, and our rules for which values count, were refined after results on those cases had been seen, though nothing was fitted to them. With earlier builds and no larger supercell, a blind test missed our pass mark on 15 acceptors, whose depths were 0.20 eV from measured ones on average (75% of the mean depth), and mostly too large. Formation energies were checked only for 8 interstitial 3d metals in Si, and were 0.43 eV (16%) from measured ones on average, and mostly too low.", "formation_energies": "They are VASP's, all raised by 0.06 eV, which is our DFT code's difference from it on single points at a charge of −2, each with its own elements. That is because VASP's PAW files here are lighter."}, "values": {"host_band_gap_in_HSE06_eV": 1.5, "stable_charges": [0, -1, -2, -3], "transition_levels": [{"charges": "0/-1", "above_valence_band_eV": 0.44, "below_conduction_band_eV": 1.07}, {"charges": "-1/-2", "above_valence_band_eV": 0.75, "below_conduction_band_eV": 0.76}, {"charges": "-2/-3", "above_valence_band_eV": 1.16, "below_conduction_band_eV": 0.34}], "formation_energy_with_fermi_level_at_valence_band_top_eV": {"0": 5.23, "-1": 5.67, "-2": 6.42, "-3": 7.57}, "formation_energy_with_fermi_level_in_mid_gap_eV": 4.91, "growth_for_these_energies": {"favours_the_defect": "most", "chemical_potentials_from_elements_at_0_K_eV": {"La": -5.51, "W": -1.24}, "in_equilibrium_with": ["solid LaSe₂ from the Materials Project"]}, "unpaired_electrons": {"0": 1, "-1": 2, "-2": 1, "-3": 0}, "capture_of_a_carrier": {"check_of_the_relaxation_energy": {"method": "r²SCAN+rVV10 in VASP, on its own structures, corrected for each cell's size", "in_the_first_supercell_at_one_k_point_eV": 0.11, "in_114_atoms_with_four_k_points_eV": 0.03, "note": "If the defect's level is nearly degenerate, those four can hide a real Jahn–Teller distortion, and that cell's value may itself be too low."}, "doubt": "In r²SCAN+rVV10 a larger supercell with four k-points makes the relaxation energy 73% lower. If the defect's level is nearly degenerate, those four can hide a real Jahn–Teller distortion, and that cell's value may itself be too low. Neither cell's value is known to be right. This capture's own is the first cell's, so it and the distance, Huang–Rhys factor, barrier and emission that go with it can't be trusted. The zero-phonon line doesn't depend on it.", "charge_before": 0, "captures": "electron", "zero_phonon_line_eV": 1.07, "relaxation_energy_eV": 0.11, "mean_phonon_energy_meV": 18, "huang_rhys_factor": null, "classical_barrier_to_nonradiative_capture_eV": null, "emission_peak_if_radiative_eV": null, "emission_width_at_300_K_eV": null}}, "bader_charges": {"method": "Bader's partition of r²SCAN+rVV10's density in our DFT code, on VASP's structures and spins, in units of e. They are usually much smaller than formal charges.", "by_the_cell's_charge": {"0": {"guest": 1.5, "atom_that_it_replaces": 1.18, "nearest_neighbours": [{"element": "W", "count": 1, "mean_charge": 1.17, "in_the_perfect_crystal": 1.18}, {"element": "Se", "count": 6, "mean_charge": -0.67, "in_the_perfect_crystal": -0.59}]}, "−1": {"guest": 1.48, "atom_that_it_replaces": 1.18, "nearest_neighbours": [{"element": "W", "count": 1, "mean_charge": 1.13, "in_the_perfect_crystal": 1.18}, {"element": "Se", "count": 6, "mean_charge": -0.7, "in_the_perfect_crystal": -0.59}]}, "−2": {"guest": 1.44, "atom_that_it_replaces": 1.18, "nearest_neighbours": [{"element": "W", "count": 2, "mean_charge": 1.1, "in_the_perfect_crystal": 1.17}, {"element": "Se", "count": 6, "mean_charge": -0.73, "in_the_perfect_crystal": -0.59}]}, "−3": {"guest": 1.41, "atom_that_it_replaces": 1.18, "nearest_neighbours": [{"element": "W", "count": 6, "mean_charge": 1.07, "in_the_perfect_crystal": 1.17}, {"element": "Se", "count": 6, "mean_charge": -0.76, "in_the_perfect_crystal": -0.59}]}}}, "g0w0": {"method": "Our DFT code ran G₀W₀ from r²SCAN, without spin–orbit coupling, on the host's own cell, with a k-mesh of 5×5×2, and on the defect's closed shells, with the supercell's 54 sites and one k-point. A closed shell's quasiparticle gives the level with the atoms held, and our own code corrects that for the cell's size, taking its charge as a point. It also adds the change that treating the layers as dielectric slabs makes to r²SCAN+rVV10's level in that cell. VASP's energy of the relaxation that follows is added where an electron leaves, and subtracted where one arrives. A level that takes several electrons at once is the mean of its steps. These levels weren't converged in the cell's size or checked against measurements, and a d or f level can depend strongly on the functional from which G₀W₀ starts.", "host's_gap_eV": 1.48, "levels": {"(−2/−3)": {"r²SCAN+rVV10's_level_as_percent_of_HSE06's_gap": 77, "G₀W₀'s_level_above_its_valence_band_eV": 1.21, "as_percent_of_its_gap": 81, "steps": [{"from_charge": -3, "to_charge": -2, "G₀W₀'s_level_with_the_atoms_held_eV": 1.15, "r²SCAN+rVV10's_relaxation_energy_eV": 0.07, "change_in_a_larger_supercell_eV": -0.01}]}}}}, "HSE06": {"method": {"name": "HSE06 supercell at one k-point, with the atoms relaxed from where r²SCAN+rVV10 left them after a search in PBEsol, and corrected for its size, with r²SCAN+rVV10's changes of energy in a larger supercell of 114 atoms at four k-points", "program": "Our DFT code, after the semilocal runs in VASP 6.6.1, with our own scripts for the search, the relaxations and the size correction", "known_error": "As it's run here, 22 levels of single acceptors were 0.12 eV from measured ones on average, or 29% of their mean depth. It gave no value for 2 more, which may be the harder ones. The tests of the method as it's run here weren't blind: the calculation, and our rules for which values count, were refined after results on those cases had been seen, though nothing was fitted to them."}, "values": {"host_band_gap_eV": 1.51, "stable_charges": [0, -1, -2, -3], "transition_levels": [{"charges": "0/-1", "above_valence_band_eV": 0.36, "below_conduction_band_eV": 1.15}, {"charges": "-1/-2", "above_valence_band_eV": 0.67, "below_conduction_band_eV": 0.84}, {"charges": "-2/-3", "above_valence_band_eV": 1.1, "below_conduction_band_eV": 0.41}], "capture_of_a_carrier": {"check_of_the_relaxation_energy": {"method": "r²SCAN+rVV10 in VASP, on its own structures, corrected for each cell's size", "in_the_first_supercell_at_one_k_point_eV": 0.11, "in_114_atoms_with_four_k_points_eV": 0.03, "note": "If the defect's level is nearly degenerate, those four can hide a real Jahn–Teller distortion, and that cell's value may itself be too low."}, "doubt": "In r²SCAN+rVV10 a larger supercell with four k-points makes the relaxation energy 73% lower. If the defect's level is nearly degenerate, those four can hide a real Jahn–Teller distortion, and that cell's value may itself be too low. Neither cell's value is known to be right. This capture's own is the first cell's, so it and the distance, Huang–Rhys factor, barrier and emission that go with it can't be trusted. The zero-phonon line doesn't depend on it.", "charge_before": 0, "captures": "electron", "zero_phonon_line_eV": 1.15, "relaxation_energy_eV": 0.09, "mean_phonon_energy_meV": 19, "huang_rhys_factor": null, "classical_barrier_to_nonradiative_capture_eV": null, "emission_peak_if_radiative_eV": null, "emission_width_at_300_K_eV": null}}}, "DD-RSH-CAM": {"method": {"name": "DD-RSH-CAM supercell at one k-point, with the atoms relaxed from where r²SCAN+rVV10 left them after a search in PBEsol, and corrected for its size, with r²SCAN+rVV10's changes of energy in a larger supercell of 114 atoms at four k-points", "program": "Our DFT code, after the semilocal runs in VASP 6.6.1, with our own scripts for the search, the relaxations and the size correction", "known_error": "As it's run here, 20 levels of single acceptors were 0.53 eV from measured ones on average, or 122% of their mean depth, and mostly too deep. We count that as a miss. It gave no value for 4 more, which may be the harder ones. The tests of the method as it's run here weren't blind: the calculation, and our rules for which values count, were refined after results on those cases had been seen, though nothing was fitted to them."}, "values": {"host_band_gap_eV": 1.51, "stable_charges": [0, -1, -2, -3], "transition_levels": [{"charges": "0/-1", "above_valence_band_eV": 0.4, "below_conduction_band_eV": 1.11}, {"charges": "-1/-2", "above_valence_band_eV": 0.69, "below_conduction_band_eV": 0.81}, {"charges": "-2/-3", "above_valence_band_eV": 1.13, "below_conduction_band_eV": 0.38}], "capture_of_a_carrier": {"check_of_the_relaxation_energy": {"method": "r²SCAN+rVV10 in VASP, on its own structures, corrected for each cell's size", "in_the_first_supercell_at_one_k_point_eV": 0.11, "in_114_atoms_with_four_k_points_eV": 0.03, "note": "If the defect's level is nearly degenerate, those four can hide a real Jahn–Teller distortion, and that cell's value may itself be too low."}, "doubt": "In r²SCAN+rVV10 a larger supercell with four k-points makes the relaxation energy 73% lower. If the defect's level is nearly degenerate, those four can hide a real Jahn–Teller distortion, and that cell's value may itself be too low. Neither cell's value is known to be right. This capture's own is the first cell's, so it and the distance, Huang–Rhys factor, barrier and emission that go with it can't be trusted. The zero-phonon line doesn't depend on it.", "charge_before": 0, "captures": "electron", "zero_phonon_line_eV": 1.11, "relaxation_energy_eV": 0.1, "mean_phonon_energy_meV": 19, "huang_rhys_factor": null, "classical_barrier_to_nonradiative_capture_eV": null, "emission_peak_if_radiative_eV": null, "emission_width_at_300_K_eV": null}}}}, "formation_energy_from_the_elements_in_mid_gap": {"about": "The guest comes from its element at 0 K, and any atom that it replaces returns to its own, so no compound limits their chemical potentials. The Fermi level is in the middle of HSE06's gap, and each method has its own lowest charge there. The elements have r²SCAN's structures and magnetic orders in each method, but for weak moments and moves worth under 0.05 eV, and any change that r²SCAN found in a larger supercell is added in each. Unless it's noted otherwise, the r²SCAN and rev-vdW-DF2 values are VASP's, shifted by our DFT code's difference from it on single points in r²SCAN. The HSE06 value comes from the same code and supercells as its levels, with no dispersion forces. The rev-vdW-DF2 value comes from single points in VASP on r²SCAN's structures and spins, at each charge within 0.5 eV of the lowest in r²SCAN. HSE06's and rev-vdW-DF2's formation energies haven't been checked against measurements. HSE06's value rests on elemental La and W, and a hybrid is poorly suited to a metal with partly filled d bands."}, "explaining_quantities": {"about": "These are for the first supercell, and the charges that came out stable, except those whose energy is only an estimate. Each functional relaxes from the last one's structure, and stops once it's predicted to gain under 8 meV more (16 in r²SCAN, after its first step), so distances may be a few hundredths of an Å off its own minimum, or still the last one's. One k-point can split bonds that should be equal, by as much as 6% for a soft centre in a narrow gap, and so a splitting of that size doesn't show a real distortion. A guest's move off its site may be false too. Orbitals are Kohn–Sham ones at the supercell's one k-point, which misses the band edges, and count from that functional's own valence-band top with no correction for the cell's charge, so they aren't transition levels. The nearest atoms needn't all be bonded.", "host_band_edges_on_r²SCAN+rVV10's_structure_with_the_mean_potentials_aligned": {"r²SCAN+rVV10": {"valence_band_top_eV": 0.0, "conduction_band_bottom_eV": 1.12}, "HSE06": {"valence_band_top_eV": -0.2, "conduction_band_bottom_eV": 1.3}}, "host_static_permittivity_in_r²SCAN_principal_values": [6.3, 14.6, 14.6], "r²SCAN+rVV10": {"moments_and_shares": "within VASP's atomic spheres", "nearest_atoms_of_the_replaced_atom_Å": {"Se": [2.52, 2.52, 2.53, 2.53, 2.53, 2.53]}, "by_charge": {"0": {"nearest_atoms_Å": {"Se": [2.79, 2.8, 2.8, 2.8, 2.8, 2.81], "W": [3.4, 3.41, 3.44, 3.46, 3.46, 3.46]}, "guest_off_its_site_Å": 0.02, "largest_move_of_a_host_atom_Å": 0.3, "the_cell's_moment_μB": 1, "moment_on_the_guest_μB": 0.05, "highest_filled_orbital": {"eV": -0.2, "percent_on_the_guest": 3}, "lowest_empty_orbital": {"eV": 0.16, "percent_on_the_guest": 4}}, "-1": {"no_atom_moved_in_this_functional": true, "nearest_atoms_Å": {"Se": [2.79, 2.79, 2.8, 2.8, 2.8, 2.8], "W": [3.4, 3.4, 3.41, 3.41, 3.41, 3.41]}, "guest_off_its_site_Å": 0.0, "largest_move_of_a_host_atom_Å": 0.29, "the_cell's_moment_μB": 2, "moment_on_the_guest_μB": 0.1, "highest_filled_orbital": {"eV": 0.08, "percent_on_the_guest": 3}, "lowest_empty_orbital": {"eV": 0.5, "percent_on_the_guest": 7}}, "-2": {"no_atom_moved_in_this_functional": true, "nearest_atoms_Å": {"Se": [2.78, 2.78, 2.8, 2.8, 2.81, 2.81], "W": [3.36, 3.36, 3.4, 3.41, 3.41, 3.41]}, "guest_off_its_site_Å": 0.02, "largest_move_of_a_host_atom_Å": 0.29, "the_cell's_moment_μB": 1, "moment_on_the_guest_μB": 0.04, "highest_filled_orbital": {"eV": 0.55, "percent_on_the_guest": 7}, "lowest_empty_orbital": {"eV": 0.83, "percent_on_the_guest": 5}}, "-3": {"no_atom_moved_in_this_functional": true, "nearest_atoms_Å": {"Se": [2.78, 2.78, 2.79, 2.8, 2.8, 2.8], "W": [3.35, 3.36, 3.36, 3.37, 3.38, 3.38]}, "guest_off_its_site_Å": 0.03, "largest_move_of_a_host_atom_Å": 0.29, "the_cell's_moment_μB": 0, "highest_filled_orbital": {"eV": 0.79, "percent_on_the_guest": 6}, "lowest_empty_orbital": {"eV": 1.45, "percent_on_the_guest": 0}}}}, "HSE06": {"moments_and_shares": "Hirshfeld's and Voronoi's, in our DFT code", "nearest_atoms_of_the_replaced_atom_Å": {"Se": [2.52, 2.52, 2.52, 2.52, 2.52, 2.52]}, "by_charge": {"0": {"nearest_atoms_Å": {"Se": [2.79, 2.79, 2.8, 2.81, 2.81, 2.81], "W": [3.41, 3.41, 3.44, 3.45, 3.46, 3.46]}, "guest_off_its_site_Å": 0.01, "largest_move_of_a_host_atom_Å": 0.31, "the_cell's_moment_μB": 1, "moment_on_the_guest_μB": 0.09, "highest_filled_orbital": {"eV": -0.26, "percent_on_the_guest": 3}, "lowest_empty_orbital": {"eV": 0.49, "percent_on_the_guest": 6}}, "-1": {"no_atom_moved_in_this_functional": true, "nearest_atoms_Å": {"Se": [2.79, 2.79, 2.79, 2.79, 2.8, 2.8], "W": [3.4, 3.4, 3.41, 3.41, 3.41, 3.41]}, "guest_off_its_site_Å": 0.0, "largest_move_of_a_host_atom_Å": 0.29, "the_cell's_moment_μB": 2, "moment_on_the_guest_μB": 0.18, "highest_filled_orbital": {"eV": 0.08, "percent_on_the_guest": 4}, "lowest_empty_orbital": {"eV": 0.85, "percent_on_the_guest": 8}}, "-2": {"nearest_atoms_Å": {"Se": [2.77, 2.77, 2.8, 2.8, 2.8, 2.8], "W": [3.36, 3.36, 3.38, 3.38, 3.42, 3.42]}, "guest_off_its_site_Å": 0.0, "largest_move_of_a_host_atom_Å": 0.29, "the_cell's_moment_μB": 1, "moment_on_the_guest_μB": 0.08, "highest_filled_orbital": {"eV": 0.53, "percent_on_the_guest": 8}, "lowest_empty_orbital": {"eV": 1.24, "percent_on_the_guest": 7}}, "-3": {"nearest_atoms_Å": {"Se": [2.77, 2.77, 2.79, 2.79, 2.79, 2.79], "W": [3.35, 3.36, 3.36, 3.36, 3.38, 3.38]}, "guest_off_its_site_Å": 0.03, "largest_move_of_a_host_atom_Å": 0.29, "the_cell's_moment_μB": 0, "highest_filled_orbital": {"eV": 0.82, "percent_on_the_guest": 8}, "lowest_empty_orbital": {"eV": 1.85, "percent_on_the_guest": 0}}}}, "DD-RSH-CAM": {"moments_and_shares": "Hirshfeld's and Voronoi's, in our DFT code", "nearest_atoms_of_the_replaced_atom_Å": {"Se": [2.52, 2.52, 2.52, 2.52, 2.52, 2.52]}, "by_charge": {"0": {"nearest_atoms_Å": {"Se": [2.8, 2.8, 2.81, 2.82, 2.82, 2.82], "W": [3.41, 3.41, 3.44, 3.45, 3.46, 3.46]}, "guest_off_its_site_Å": 0.02, "largest_move_of_a_host_atom_Å": 0.32, "the_cell's_moment_μB": 1, "moment_on_the_guest_μB": 0.09, "highest_filled_orbital": {"eV": -0.24, "percent_on_the_guest": 4}, "lowest_empty_orbital": {"eV": 0.52, "percent_on_the_guest": 6}}, "-1": {"nearest_atoms_Å": {"Se": [2.8, 2.8, 2.8, 2.8, 2.81, 2.81], "W": [3.41, 3.41, 3.41, 3.41, 3.41, 3.41]}, "guest_off_its_site_Å": 0.01, "largest_move_of_a_host_atom_Å": 0.3, "the_cell's_moment_μB": 2, "moment_on_the_guest_μB": 0.18, "highest_filled_orbital": {"eV": 0.07, "percent_on_the_guest": 4}, "lowest_empty_orbital": {"eV": 0.86, "percent_on_the_guest": 8}}, "-2": {"nearest_atoms_Å": {"Se": [2.78, 2.78, 2.81, 2.81, 2.81, 2.81], "W": [3.36, 3.36, 3.39, 3.39, 3.41, 3.42]}, "guest_off_its_site_Å": 0.0, "largest_move_of_a_host_atom_Å": 0.3, "the_cell's_moment_μB": 1, "moment_on_the_guest_μB": 0.08, "highest_filled_orbital": {"eV": 0.53, "percent_on_the_guest": 8}, "lowest_empty_orbital": {"eV": 1.23, "percent_on_the_guest": 7}}, "-3": {"nearest_atoms_Å": {"Se": [2.78, 2.78, 2.79, 2.8, 2.8, 2.8], "W": [3.35, 3.36, 3.36, 3.36, 3.38, 3.38]}, "guest_off_its_site_Å": 0.03, "largest_move_of_a_host_atom_Å": 0.29, "the_cell's_moment_μB": 0, "highest_filled_orbital": {"eV": 0.79, "percent_on_the_guest": 8}, "lowest_empty_orbital": {"eV": 1.87, "percent_on_the_guest": 0}}}}}, "structure": {"host": {"relaxed_in": "r²SCAN+rVV10", "relaxed_by": "our DFT code", "cell": {"a": 3.3, "c": 13.151}, "sites": [["W", "2c", "1/3", "2/3", 0.25], ["Se", "4f", "1/3", "2/3", 0.6234]], "starting_structure": "a measured one from the Crystallography Open Database"}, "defect_in_r²SCAN+rVV10": {"supercell_vectors_Å": [[9.9, 0.0, 0.0], [4.95, 8.574, 0.0], [0.0, 0.0, 13.151]], "the_16_nearest_atoms_from_the_guest_by_charge_Å": {"0": [["Se", -1.88, -1.08, 1.75], ["Se", -1.88, -1.08, -1.77], ["Se", 1.88, -1.09, 1.77], ["Se", -0.01, 2.18, 1.77], ["Se", 1.87, -1.08, -1.79], ["Se", -0.01, 2.17, -1.78], ["W", 1.74, -2.92, -0.01], ["W", -1.67, 2.97, -0.01], ["W", 3.44, -0.09, -0.01], ["W", 1.64, 3.04, -0.01], ["W", -3.46, -0.08, -0.01], ["W", -1.81, -2.95, -0.01], ["Se", 3.22, 1.87, 1.62], ["Se", 3.22, 1.87, -1.64], ["Se", -0.02, -3.79, 1.61], ["Se", -0.02, -3.79, -1.63]], "-1": [["Se", -1.87, -1.08, -1.77], ["Se", -1.87, -1.08, 1.77], ["Se", 1.88, -1.08, 1.77], ["Se", 1.88, -1.08, -1.78], ["Se", 0.01, 2.17, -1.77], ["Se", 0.01, 2.17, 1.78], ["W", 1.75, -2.92, 0.0], ["W", -1.65, 2.98, 0.0], ["W", -1.75, -2.93, 0.0], ["W", -3.41, -0.06, 0.0], ["W", 3.41, -0.06, 0.0], ["W", 1.65, 2.99, 0.0], ["Se", -3.27, 1.9, -1.62], ["Se", 3.27, 1.89, -1.63], ["Se", 0.01, -3.78, -1.63], ["Se", -3.27, 1.9, 1.63]], "-2": [["Se", -1.85, -1.07, 1.78], ["Se", -1.85, -1.07, -1.78], ["Se", 1.87, -1.08, 1.79], ["Se", 1.87, -1.08, -1.79], ["Se", 0.0, 2.16, 1.79], ["Se", 0.0, 2.16, -1.79], ["W", -1.66, 2.93, 0.0], ["W", 1.7, -2.9, 0.0], ["W", -1.74, -2.92, 0.0], ["W", 1.62, 3.0, 0.0], ["W", -3.41, -0.06, 0.0], ["W", 3.41, -0.1, 0.0], ["Se", 3.24, 1.87, -1.62], ["Se", 3.24, 1.87, 1.62], ["Se", -3.3, 1.89, 1.63], ["Se", -3.3, 1.89, -1.63]], "-3": [["Se", -1.84, -1.05, -1.8], ["Se", -1.84, -1.06, 1.8], ["Se", 1.87, -1.05, -1.79], ["Se", 1.87, -1.05, 1.79], ["Se", 0.02, 2.15, -1.79], ["Se", 0.01, 2.15, 1.79], ["W", 1.72, -2.88, 0.0], ["W", -1.63, 2.93, 0.0], ["W", -1.71, -2.9, 0.0], ["W", -3.37, -0.03, 0.0], ["W", 3.38, -0.05, 0.0], ["W", 1.64, 2.95, 0.0], ["Se", 0.02, -3.78, -1.64], ["Se", 0.02, -3.79, 1.64], ["Se", -3.27, 1.92, 1.63], ["Se", -3.28, 1.92, -1.64]]}}}, "notes": {"on all the methods": ["Charges from +1 to −3 were calculated, in a supercell of 54 atoms whose images lie 9.9 Å apart. There, at one mean-value k-point, away from Γ, VASP relaxed 41 defect structures with PBEsol, and then, with r²SCAN+rVV10, the best at each charge that the defect held. A relaxation stops, often at its first step in the second functional, once it is predicted to gain under 4 meV more in the first or 8 meV in the second (16 after its first step), and that gain is counted. One that runs out of steps may have up to 50 meV left. The size correction (after Kumagai and Oba) uses a static permittivity of 6.4 to 14.6 by axis. That correction takes the crystal as uniform, and served for the search's comparisons of sites, structures and spins in PBEsol and r²SCAN+rVV10, and for relaxation energies. For the formation energies and levels it was then replaced, in each functional and supercell, by a like correction for a Gaussian charge in a stack of dielectric slabs, one for each layer, with 0.7 Å of vacuum between them and the same overall permittivities. That includes a dipole across the nearest gap between layers, whose size was matched to the far atoms' potentials. None of the tests against measurements used the slabs. Of the structures in PBEsol, 20 began from random distortions, at charges of +1, 0, −1, −2 and −3. Where PBEsol left other forms near the best there, the lowest few were relaxed in r²SCAN+rVV10 too. That stage found no clearly lower state that is counted.", "This La has its usual valence at a charge of −1, so at −3 the last electrons may be trapped on the host's atoms beside it.", "At a charge of 0 the larger supercell changed the energy by far more than is usual, so the two cells may have relaxed to different structures, and the energies and levels there are less sure.", "Only the nearest neighbours are listed, so longer bonds may be left out.", "Every value leaves out spin–orbit coupling, which in r²SCAN+rVV10 narrows the host's gap by 0.08 eV (7%).", "The host was relaxed with its symmetry kept. On a coarser k-mesh that both codes took, VASP's gap with the supercell's PAW files differs from our DFT code's in HSE06 by +0.019 eV (+1.3%), and in DD-RSH-CAM by +0.040 eV (+2.7%).", "DD-RSH-CAM's share of exact exchange comes from the electronic permittivity in r²SCAN, and wasn't made self-consistent. Fitted to the screening in the random-phase approximation on r²SCAN's bands, its inverse range is 1.36 Å⁻¹.", "The search can still miss a lower structure. In 91 settled defects of a random sample, twelve further random starting structures at each charge that they held lowered the least energy at some Fermi level by over 0.1 eV in 11, in r²SCAN's first supercell. The median of those falls was 0.4 eV (17% of the gap), and the largest 1.9 eV. Counting unstable charges too, 27 of 424 states fell by over 0.1 eV. This record's values include no such further random structures.", "To scale any error here, 0.1 eV is 6.7% of this crystal's gap in HSE06. The tests and other runs of ours that the methods' notes cite mostly used earlier builds of the programs."], "on r²SCAN+rVV10": ["Aligned by the mean electrostatic potential, HSE06's valence-band top lies 0.20 eV below r²SCAN+rVV10's, and its conduction-band bottom 0.18 eV above r²SCAN+rVV10's, whose gap is 1.12 eV with the supercell's settings. Unless it is said below, a deep level stays put while those edges move, so its depth changes by that edge's shift.", "With r²SCAN+rVV10, VASP also relaxed the states that are stable or nearly so in a larger supercell, of 114 atoms whose images lie 14.4 Å apart, and corrected them likewise. That changed their energies by −0.48 eV at 0, −0.41 eV at −1, −0.49 eV at −2 and −0.50 eV at −3. In that cell they and the perfect crystal were last relaxed with four k-points in place of one, which by itself changed their energies by up to 0.04 eV. One more state was run in that cell, but at a charge of −2 in a form that isn't r²SCAN+rVV10's stable one, a carrier that was held in the first cell didn't stay localised there by our test, which can be too strict, so its energy is less sure. The results include those changes, while the structures and the relaxation that follows a capture are the first cell's. Any other charge takes the change of the nearest one that was repeated. A still larger cell might move the formation energy by up to as much again, either way.", "No positive state was found to be stable in the gap (though the crossing (+1/0) lies only 0.41 eV inside the valence band).", "At a charge of −1, with two unpaired electrons and 83% of the atoms' spin on seven W, it has 6 Se at 2.80 Å and 1 W at 3.40 Å, where W had 6 Se at 2.53 Å and 1 W at 3.30 Å. At a charge of 0, with one unpaired electron and 86% of the atoms' spin on six W, it has 6 Se at 2.80 Å and 1 W at 3.40 Å, where W had 6 Se at 2.53 Å and 1 W at 3.30 Å. At a charge of −2, with one unpaired electron and 59% of the atoms' spin on two W, it has 6 Se at 2.80 Å and 2 W at 3.36 Å, where W had 6 Se at 2.53 Å and 2 W at 3.30 Å.", "At a charge of 0 the defect can capture an electron from the conduction-band bottom, which frees 1.07 eV. The atoms then move, by 1.8 amu^½ Å in mass-weighted distance, and give 0.11 eV to phonons. By the forces that set off that motion, the phonons' mean energy is 18 meV. Any error in HSE06's gap passes into these energies. In our tests of an earlier version of this method in GaN, emission peaks were 0.15 to 0.9 eV too low, or 4 to 26% of its gap. In r²SCAN+rVV10 a larger supercell with four k-points makes the relaxation energy 73% lower. If the defect's level is nearly degenerate, those four can hide a real Jahn–Teller distortion, and that cell's value may itself be too low. Neither cell's value is known to be right. This capture's own is the first cell's, so it and the distance, Huang–Rhys factor, barrier and emission that go with it can't be trusted. The zero-phonon line doesn't depend on it.", "Each layer's mean position in its plane was held, since in a supercell one defect can make whole layers slide, as it couldn't in a large crystal. Where La has a partly filled d or f shell, its levels are less sure, since r²SCAN misplaces such a shell.", "These numbers aren't settled, and are only for information. With the Fermi level at the valence-band top, the formation energy came out at 5.64 eV at a charge of +1.", "The chemical potentials rest on energies at 0 K in r²SCAN+rVV10, by our DFT code, of the elements, the host and any competing phases, each relaxed within its symmetry and searched for lower magnetic states in small cells. Those phases were picked from lists of known and predicted crystals by earlier calculations and learned potentials' estimates, so one may have been missed. Unmeasured cells that seem to be only the host with a little of the guest weren't counted.", "The formation energy depends only on the difference between the two chemical potentials, and other pairs may give the same."], "on HSE06": ["Our DFT code then relaxed the perfect cell and six of the defect's structures in HSE06, on the same lattice but without dispersion forces. The perfect cell's atoms moved by up to 0.01 Å, which gained 0.03 eV, and the defect's structures were given the same moves beforehand. The valence-band top and the gap of 1.51 eV are HSE06's by our DFT code for the crystal's own cell, whose atoms were relaxed likewise, but on a k-mesh and with its symmetry kept. That widened the gap by 0.01 eV.", "At each structure's end our DFT code searched for a lower electronic state, with the net spin free. The atoms were held in that search, so it can miss a state that is lower only once they have moved. For the states that count it found none more than 0.03 eV lower.", "With r²SCAN+rVV10, VASP also relaxed the states that are stable or nearly so in a larger supercell, of 114 atoms whose images lie 14.4 Å apart, and corrected them likewise. That changed their energies by −0.48 eV at 0, −0.41 eV at −1, −0.49 eV at −2 and −0.50 eV at −3. In that cell they and the perfect crystal were last relaxed with four k-points in place of one, which by itself changed their energies by up to 0.04 eV. One more state was run in that cell, but at a charge of −2 in a form that isn't r²SCAN+rVV10's stable one, a carrier that was held in the first cell didn't stay localised there by our test, which can be too strict, so its energy is less sure. HSE06 wasn't run in that cell, and its energies at those charges are given the same changes. Any other charge takes the change of the nearest one that was repeated.", "As the Fermi level rises through the gap, the defect's charge goes from 0 to −1, then −2, then −3. (0/−1) lies 0.36 eV above the valence-band top and 1.15 eV below the conduction-band bottom. (−1/−2) lies 0.67 eV above the valence-band top and 0.84 eV below the conduction-band bottom. (−2/−3) lies 1.10 eV above the valence-band top and 0.41 eV below the conduction-band bottom. No positive state was found to be stable in the gap (though the crossing (+1/0) lies only 0.09 eV inside the valence band).", "At a charge of −1, with two unpaired electrons and 83% of the atoms' spin on seven W and one La, it has 6 Se at 2.79 Å and 2 W at 3.40 Å, where W had 6 Se at 2.52 Å and 2 W at 3.30 Å. At a charge of 0, with one unpaired electron and 82% of the atoms' spin on six W, it has 6 Se at 2.80 Å and 1 W at 3.41 Å, where W had 6 Se at 2.52 Å and 1 W at 3.30 Å. At a charge of −2, with one unpaired electron and 62% of the atoms' spin on two W, it has 6 Se at 2.77 to 2.80 Å and 2 W at 3.36 Å, where W had 6 Se at 2.52 Å and 2 W at 3.30 Å. At a charge of −3, it has 6 Se at 2.78 Å and 4 W at 3.36 Å, where W had 6 Se at 2.52 Å and 4 W at 3.30 Å.", "The defect's own relaxation in HSE06 gained 0.02 eV at +1, 0.01 eV at 0, 0.00 eV at −1, 0.01 eV at −2 and 0.01 eV at −3.", "At a charge of 0 the defect can capture an electron from the conduction-band bottom, which frees 1.15 eV. The atoms then move, by 1.6 amu^½ Å in mass-weighted distance, and give 0.09 eV to phonons. By the forces that set off that motion, the phonons' mean energy is 19 meV. Any error in HSE06's gap passes into these energies. This hybrid's light, as it's calculated here, wasn't checked against measurement. In r²SCAN+rVV10 a larger supercell with four k-points makes the relaxation energy 73% lower. If the defect's level is nearly degenerate, those four can hide a real Jahn–Teller distortion, and that cell's value may itself be too low. Neither cell's value is known to be right. This capture's own is the first cell's, so it and the distance, Huang–Rhys factor, barrier and emission that go with it can't be trusted. The zero-phonon line doesn't depend on it.", "Each layer's mean position in its plane was held, since in a supercell one defect can make whole layers slide, as it couldn't in a large crystal. Where La has a partly filled d or f shell, its levels are less sure, since its starting structures and spins come from semilocal functionals, and a hybrid too can misplace such a shell."], "on DD-RSH-CAM": ["Our DFT code then relaxed the perfect cell and six of the defect's structures in DD-RSH-CAM, on the same lattice but without dispersion forces. The perfect cell's atoms moved by up to 0.01 Å, which gained 0.02 eV, and the defect's structures were given the same moves beforehand. The valence-band top and the gap of 1.51 eV are DD-RSH-CAM's by our DFT code for the crystal's own cell, whose atoms were relaxed likewise, but on a k-mesh and with its symmetry kept. That widened the gap by 0.01 eV. DD-RSH-CAM's share of exact exchange falls from 100% at short range to 8% at long range, which is the inverse of the crystal's electronic permittivity, and is half way between at 0.4 Å. Where a band edge is made of d levels whose shell isn't full, DD-RSH-CAM's gap can be far too wide: by 1 to 3 eV in the monoxides from MnO to NiO (Liu et al., 2020, J. Phys.: Condens. Matter 32, 015502). In our tests it is 0.7 eV too wide in TiO₂, whose shell is empty, and in LiCoO₂, whose cobalt has no moment, it is 6.5 eV where HSE06 gives 4.2.", "At each structure's end our DFT code searched for a lower electronic state, with the net spin free. The atoms were held in that search, so it can miss a state that is lower only once they have moved. For the states that count it found none more than 0.03 eV lower.", "With r²SCAN+rVV10, VASP also relaxed the states that are stable or nearly so in a larger supercell, of 114 atoms whose images lie 14.4 Å apart, and corrected them likewise. That changed their energies by −0.48 eV at 0, −0.41 eV at −1, −0.49 eV at −2 and −0.50 eV at −3. In that cell they and the perfect crystal were last relaxed with four k-points in place of one, which by itself changed their energies by up to 0.04 eV. One more state was run in that cell, but at a charge of −2 in a form that isn't r²SCAN+rVV10's stable one, a carrier that was held in the first cell didn't stay localised there by our test, which can be too strict, so its energy is less sure. DD-RSH-CAM wasn't run in that cell, and its energies at those charges are given the same changes. Any other charge takes the change of the nearest one that was repeated.", "As the Fermi level rises through the gap, the defect's charge goes from 0 to −1, then −2, then −3. (0/−1) lies 0.40 eV above the valence-band top and 1.11 eV below the conduction-band bottom. (−1/−2) lies 0.69 eV above the valence-band top and 0.81 eV below the conduction-band bottom. (−2/−3) lies 1.13 eV above the valence-band top and 0.38 eV below the conduction-band bottom. No positive state was found to be stable in the gap (though the crossing (+1/0) lies only 0.06 eV inside the valence band).", "That puts (0/−1) 1.07 eV, (−1/−2) 0.76 eV and (−2/−3) 0.35 eV below HSE06's conduction-band bottom.", "At a charge of −1, with two unpaired electrons and 84% of the atoms' spin on seven W and one La, it has 6 Se at 2.80 Å and 6 W at 3.41 Å, where W had 6 Se at 2.52 Å and 6 W at 3.30 Å. At a charge of 0, with one unpaired electron and 81% of the atoms' spin on six W, it has 6 Se at 2.81 Å and 2 W at 3.41 Å, where W had 6 Se at 2.52 Å and 2 W at 3.30 Å. At a charge of −2, with one unpaired electron and 59% of the atoms' spin on two W, it has 6 Se at 2.78 to 2.81 Å and 4 W at 3.36 to 3.39 Å, where W had 6 Se at 2.52 Å and 4 W at 3.30 Å.", "The defect's own relaxation in DD-RSH-CAM gained 0.02 eV at +1, 0.01 eV at 0, 0.00 eV at −1, 0.01 eV at −2 and 0.00 eV at −3.", "At a charge of 0 the defect can capture an electron from the conduction-band bottom, which frees 1.11 eV. The atoms then move, by 1.8 amu^½ Å in mass-weighted distance, and give 0.10 eV to phonons. By the forces that set off that motion, the phonons' mean energy is 19 meV. Any error in DD-RSH-CAM's gap passes into these energies. This hybrid's light, as it's calculated here, wasn't checked against measurement. In r²SCAN+rVV10 a larger supercell with four k-points makes the relaxation energy 73% lower. If the defect's level is nearly degenerate, those four can hide a real Jahn–Teller distortion, and that cell's value may itself be too low. Neither cell's value is known to be right. This capture's own is the first cell's, so it and the distance, Huang–Rhys factor, barrier and emission that go with it can't be trusted. The zero-phonon line doesn't depend on it.", "Each layer's mean position in its plane was held, since in a supercell one defect can make whole layers slide, as it couldn't in a large crystal. Where La has a partly filled d or f shell, its levels are less sure, since its starting structures and spins come from semilocal functionals, and a hybrid too can misplace such a shell."]}, "run_times": ["HSE06 single point, with a search for lower states, in our DFT code (54 atoms): 301 s on 8 vCPUs (AMD EPYC).", "HSE06 relaxation, with a search for lower states, in our DFT code, 7 runs (54 atoms): 198 to 1,473 s each on 8 vCPUs (AMD EPYC, Intel Xeon).", "HSE06 band edges of the host in our DFT code (6 atoms): 7 s on 16 vCPUs (AMD EPYC).", "HSE06 relaxation of the host's own cell in our DFT code (6 atoms): 26 s on 8 vCPUs (Intel Xeon).", "HSE06 band edges of the host in our DFT code (6 atoms): 41 s on 8 vCPUs (Intel Xeon).", "DD-RSH-CAM single point, with a search for lower states, in our DFT code (54 atoms): 548 s on 8 vCPUs (AMD EPYC).", "DD-RSH-CAM relaxation, with a search for lower states, in our DFT code, 7 runs (54 atoms): 205 to 2,363 s each on 8 vCPUs (AMD EPYC, Intel Xeon).", "DD-RSH-CAM band edges of the host in our DFT code (6 atoms): 7 s on 16 vCPUs (AMD EPYC).", "DD-RSH-CAM relaxation of the host's own cell in our DFT code (6 atoms): 17 s on 8 vCPUs (Intel Xeon).", "DD-RSH-CAM band edges of the host in our DFT code (6 atoms): 17 s on 8 vCPUs (AMD EPYC).", "HSE06 single point, with a search for lower states, in our DFT code (54 atoms): 17 s on one H200.", "DD-RSH-CAM single point, with a search for lower states, in our DFT code (54 atoms): 23 s on one H200.", "HSE06 single point of a reference in our DFT code, 2 runs (1 to 4 atoms): 14 to 60 s each on 8 vCPUs (AMD EPYC, Intel Xeon).", "r²SCAN+rVV10 single point, with a search for lower states, in our DFT code, 5 runs (54 atoms): 104 to 309 s each on 8 vCPUs (AMD EPYC, Intel Xeon).", "r²SCAN+rVV10 single point of a reference in our DFT code, 2 runs (1 to 4 atoms): 3 to 6 s each on 8 vCPUs (AMD EPYC).", "G₀W₀ of the host in our DFT code (6 atoms): 12 s on 16 vCPUs (AMD EPYC).", "G₀W₀ of a doped supercell in our DFT code (54 atoms): 76 s on 16 vCPUs (AMD EPYC)."]}